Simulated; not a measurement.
{"formula": "Sr2Ir2In3", "space_group": "C2/m", "property": "relaxed structure and formation energy", "method": {"name": "r²SCAN", "program": "our DFT code", "known_error": "On alloys and other crystals with few anions or none in our tests, it missed measured formation enthalpies by 0.05 eV per atom and volumes by 1.5% on average. Its competing phases and elements may have used any of our builds. Put on one zero, their energies agreed within 0.13 meV per atom in nine of ten, but about one magnetic run in fifty ended in another state."}, "notes": ["A learned potential took the relaxation's first steps, and DFT finished it. No distortion of lower symmetry was looked for, except any that an order of spins or orbitals brings, so the crystal may be unstable against one.", "The values with spin–orbit coupling rest on a further run, with no atom moved. All the others leave it out. In our tests on six compounds, our DFT code and VASP differed by 0.01 eV per atom on average in the coupling's effect on the formation energy.", "The hull is built from a list of measured and predicted phases of these elements, in the same method. Most of those were relaxed by a learned potential and then loosely by DFT, which in a few left the potential's cell as it was.", "In our tests the cohesive energies of 22 transition metals missed by 0.4 eV per atom on average, and a compound carries its elements' errors in proportion.", "The states at the Fermi level are averaged over about 0.1 eV.", "A label such as In1 counts that element's sites, in the structure's order.", "The formation energy is relative to fcc Sr (ferromagnetic in r²SCAN, unlike the real metal; the moments lower that metal by about 8 meV per Sr atom), fcc Ir and tetragonal In.", "Our list of phases has no other structure of this formula, so none was compared."], "values": {"formation_energy_eV_per_atom": -0.482, "energy_above_hull_meV_per_atom": 33, "cohesive_energy_eV_per_atom": 4.06, "band_gap_eV": 0.0, "states_at_fermi_level_per_eV_per_atom": 0.37, "unenhanced_sommerfeld_coefficient_mJ_per_K2_per_mol_of_atoms": 0.87, "density_g_per_cm3": 8.84, "volume_Å3_per_atom": 24.27, "magnetic_order": "none", "formation_energy_with_spin_orbit_eV_per_atom": -0.47, "band_gap_with_spin_orbit_eV": 0.0, "states_at_fermi_level_with_spin_orbit_per_eV_per_atom": 0.4, "dimensions_of_bonding": 3, "is_polar": false, "nearest_neighbours_Å": {"Ir–In": 2.7, "Sr–Ir": 3.08}, "neighbours": {"Sr": "4 Ir (1 at 3.08, 2 at 3.28 and 1 at 3.47 Å), 8 In at 3.39 to 3.62 Å and 2 Sr at 3.90 Å", "Ir": "5 In (2 at 2.70 and 3 at 2.82 Å), 4 Sr (1 at 3.08, 2 at 3.28 and 1 at 3.47 Å) and 1 Ir at 3.23 Å", "In1": "4 Ir at 2.70 Å, 2 In at 3.15 Å and 6 Sr (2 at 3.52 and 4 at 3.58 Å) [distorted icosahedron]", "In2": "3 Ir at 2.82 Å, 4 In (2 at 3.05, 1 at 3.15 and 1 at 3.62 Å) and 5 Sr (2 at 3.39, 1 at 3.48 and 2 at 3.62 Å)"}, "lowest_mixture_of_other_formulas": [{"formula": "SrIrIn2", "space_group": "Cmcm", "share_of_atoms": 0.571, "formation_energy_eV_per_atom": -0.525, "structure_is_from": "the Materials Project"}, {"formula": "SrIn2", "space_group": "P6_3/mmc", "share_of_atoms": 0.214, "formation_energy_eV_per_atom": -0.621, "structure_is_from": "the Materials Project"}, {"formula": "SrIr2", "space_group": "P4_132", "share_of_atoms": 0.214, "formation_energy_eV_per_atom": -0.379, "structure_is_from": "our own calculations"}], "energy_above_that_mixture_meV_per_atom": 33}, "structure": {"cell": {"a": 11.071, "b": 4.327, "c": 7.882, "beta": 115.87}, "sites": [["Sr", "4i", 0.3538, 0, 0.2221], ["Ir", "4i", 0.3732, 0, 0.7942], ["In", "2a", 0, 0, 0], ["In", "4i", 0.1426, 0, 0.4448]], "relaxed_in": "r²SCAN", "before_relaxation": {"source": "a calculated one from the Open Quantum Materials Database", "space_group": "C2/m", "cell": {"a": 11.099, "b": 4.355, "c": 7.904, "beta": 115.31}, "sites": [["Sr", "4i", 0.3537, 0, 0.2212], ["Ir", "4i", 0.3709, 0, 0.7931], ["In", "2a", 0, 0, 0], ["In", "4i", 0.1406, 0, 0.4446]]}}, "notes_on_the_results": {"notes": ["The relaxed crystal is itself among the listed phases, one built by analogy with a form of Sr₂Rh₂In₃.", "No lower state came from starting with parallel or opposed spins."]}, "run_times": {"relaxation_and_ground_state": ["The learned potential PET-MAD, first guess at the structure, which DFT may not use (7 atoms): 11 s on 4 vCPUs (Intel Xeon).", "Our DFT code, r²SCAN single point, 8 runs (7 atoms): from 8 s (192 k-points, light settings) to 23 s (192 k-points, spin-polarised, light settings) on 4 vCPUs (AMD EPYC), summing to 2.0 min.", "Our DFT code, r²SCAN single point, 5 runs: from 9 s (7 atoms, 525 k-points) to 19 s (14 atoms, 120 k-points, spin-polarised, light settings) on 16 vCPUs (AMD EPYC), summing to 63 s.", "Our DFT code, r²SCAN relaxation (7 atoms, 240 k-points, 6 steps): 11 s on 16 vCPUs (AMD EPYC).", "Our DFT code, r²SCAN single point with band energies (7 atoms, 288 k-points, bands at 386 k-points): 13 s on 16 vCPUs (AMD EPYC).", "Our DFT code, r²SCAN single point with density of states (7 atoms, 108 k-points, 864-point k-mesh for the density of states): 9 s on 16 vCPUs (AMD EPYC).", "Our DFT code, r²SCAN+SOC single point with density of states (7 atoms, 108 k-points, 864-point k-mesh for the density of states): 30 s on 16 vCPUs (AMD EPYC).", "Together these used 42 vCPU-minutes."]}}